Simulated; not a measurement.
{"formula": "InSiO3", "space_group": "P-31m", "property": "point defect", "of": {"defect": "N on O's site"}, "method": {"name": "HSE06 supercell at one k-point, with the atoms held where r²SCAN left them after a search in PBEsol, and corrected for its size", "program": "VASP 6.6.1, with our DFT code for the band gap and the permittivities, and pydefect 0.10.1 for the correction", "known_error": "Only two deep acceptors' levels were checked, which were 0.06 and 0.13 eV deeper than measured."}, "notes": ["Only the nearest neighbours are listed, so longer bonds may be left out.", "The remaining notes are on the crystal's structure and ground state.", "The gap in r²SCAN is typically 20 to 30% too narrow, by our tests."], "caution": "Some of these results are doubtful; see the notes after them.", "values": {"host_band_gap_eV": 4.35, "stable_charges": [0, -1], "transition_levels": [{"charges": "0/-1", "above_valence_band_eV": 2.03, "below_conduction_band_eV": 2.32}]}, "structure": {"cell": {"a": 4.75, "c": 6.827}, "sites": [["In", "2e", 0, 0, 0.3007], ["Si", "2c", "1/3", "2/3", 0], ["O", "6k", 0.379, 0, 0.1437]], "relaxed_in": "r²SCAN", "starting_structure": "a calculated one from the Alexandria database"}, "ground_state": {"method": "r²SCAN", "program": "our DFT code", "energy_above_hull_meV_per_atom": 74, "magnetic_order": "none"}, "notes_on_the_results": {"notes": ["Charges from +1 to −1 were calculated, in a supercell of 80 atoms whose images lie 10.7 Å apart. There, at one mean-value k-point, away from Γ, VASP relaxed ten defect structures with PBEsol, and then, with r²SCAN, the best at each charge that the defect held. A relaxation stops, often at its first step in the second functional, once it is predicted to gain under 4 meV more in the first or 8 meV in the second, and that gain is counted. One that runs out of steps may have up to 50 meV left. The size correction (after Kumagai and Oba) uses a static permittivity of 7.6 to 9.2 by axis. Of two sites it is on the one that is lowest at a charge of −1, by 0.03 eV in PBEsol. Its other charges were started only there, and on another site its levels may differ.", "VASP then ran HSE06 on three of the defect's structures and on the perfect cell, with the atoms held. Those are the states that were stable in r²SCAN or might become so, and the hybrid hasn't tested any other charge. The valence-band top is the perfect cell's highest level, moved by r²SCAN's step from its k-point to the true top, and the gap of 4.4 eV is HSE06's by our DFT code.", "As the Fermi level rises through the gap, the defect's charge goes from 0 to −1. (0/−1) lies 2.03 eV above the valence-band top and 2.32 eV below the conduction-band bottom. No positive state was found to be stable in the gap.", "Counting from the valence-band top, the study from r²SCAN's energies, in the same gap, has (0/−1) at 2.06 eV.", "At a charge of −1, it has 2 Si at 1.78 Å and 1 In at 2.05 Å, where O had 2 Si at 1.78 Å and 1 In at 2.10 Å. At a charge of 0, with one unpaired electron and 78% of the atoms' spin on one N, it has 2 Si at 1.83 Å and 1 In at 2.10 Å, where O had 2 Si at 1.78 Å and 1 In at 2.10 Å.", "HSE06 often makes so wide a gap too narrow, by a few tenths of an eV or, in the widest, by over 2 eV, so levels may lie further from one edge or both than is given, and one just inside the true gap may be missed.", "The remaining notes are on the crystal's structure and ground state.", "The crystal's relaxation began in space group P-1 with 10 atoms in the primitive cell, and ended within 0.03 Å of the higher symmetry of space group P-31m."]}, "run_times": {"this_property": ["Our DFT code, r²SCAN single point, 2 runs (10 atoms): 4 s (75 k-points) and 8 s (288 k-points) on 4 vCPUs.", "Our DFT code, HSE06 single point with band energies (10 atoms, 45 k-points, bands at 5 k-points): 41 s on 16 vCPUs (AMD EPYC).", "Our DFT code, r²SCAN single point with band energies (10 atoms, 144 k-points, bands at 4 k-points): 11 s on 4 vCPUs (Intel Xeon 6975P-C).", "Our DFT code, r²SCAN DFPT Γ-point phonons, permittivity and Born charges with their ground state (10 atoms, 75 k-points, further k-points of its own for the field's response): 18 s on 16 vCPUs (AMD EPYC).", "pydefect, finite-size charge corrections, 11 runs: 2 to 3 s each on 4 vCPUs (AMD EPYC), summing to 29 s.", "Its runs, timed or not, include those on the perfect crystal, and the semilocal search for the defect's structures."]}}